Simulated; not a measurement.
{"formula": "ThPd2Si2", "space_group": "I4/mmm", "property": "band gap", "method": {"name": "HSE06, without phonons or spin–orbit coupling", "program": "dft", "known_error": "In our tests HSE06 closed several narrow gaps, of up to 0.3 eV, and an optical one of 0.75 eV. A zero can also be false where the real crystal has a lower symmetry."}, "caution": "The crystal's structure or ground state is in some doubt; see the notes after the results.", "structure": {"cell": {"a": 4.224, "c": 10.006}, "sites": [["Th", "2a", 0, 0, 0], ["Pd", "4d", 0, 0.5, 0.25], ["Si", "4e", 0, 0, 0.3815]], "relaxed_in": "r²SCAN", "starting_structure": "a calculated one from the Materials Project"}, "values": {"band_gap_eV": 0.0, "band_gap_with_spin_orbit_eV": null}, "ground_state": {"method": "r²SCAN", "program": "dft", "energy_above_hull_meV_per_atom": 0, "band_gap_eV": 0.0, "band_gap_with_spin_orbit_eV": 0.0, "magnetic_order": "none"}, "notes_on_the_results": {"notes": ["HSE06 with spin–orbit coupling wasn't run, since so plain a metal would have no gap with it either.", "The remaining notes are on the crystal's structure and ground state.", "Learned potentials relaxed some other structures of this formula and put them higher, and DFT didn't calculate them, so one may still be lower."]}, "run_times": {"this_property": ["HSE06 single point with band energies (5 atoms, 243 k-points, bands at 10 k-points): 1.7 min on 16 vCPUs (AMD EPYC)."]}}